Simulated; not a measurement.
{"formula": "AgHgSbSe2", "space_group": "P2_1/m", "property": "Seebeck coefficient against doping and temperature", "of": {"carriers": "electrons"}, "method": {"name": "Boltzmann equation at a constant relaxation time, on HSE06's bands with spin–orbit coupling, as our own script fitted them to its levels and r²SCAN's", "program": "The DFT code and BoltzTraP2 26.3.1", "known_error": "In our tests on 16 doped crystals with gaps under 1 eV in r²SCAN, it missed 66 measured coefficients by 20 μV/K in the median, and nine in ten by under 70. Our checks add no k-points between the lines that a note describes, so a value can occasionally be off by several times what they show, above all where many bands cross near an edge, as in a supercell."}, "notes": ["Each mass is that of one parabolic band with as many electrons and the same conductivity or Seebeck coefficient. Those are of the electrons alone, and count the undoped crystal's own among them.", "While one sign of carrier conducts, the coefficient depends on how the relaxation time changes with energy, and not on its length. The second set of values has scattering in proportion to the density of states, which in doped crystals missed measurements by more, nearly always falling short, and sometimes had the wrong sign.", "The highest power factor is sought among the dopings of 10¹⁷ to 10²¹ per cm³ that give the coefficient the carriers' own sign, and leave the Fermi level within 0.5 eV of the gap.", "Doping only moves the Fermi level in the static crystal's bands, which is crude at 10²¹ per cm³. Phonon drag and polarons are left out, and whether the crystal can be so doped or so heated isn't calculated.", "The remaining notes are on the crystal's structure and ground state.", "r²SCAN+rVV10 puts Cu's and Ag's filled d levels too high, so such a compound's gap is typically 0.6 to 1.1 eV too narrow, and can close."], "caution": "Some of these results are doubtful; see the notes after them.", "structure": {"cell": {"a": 5.651, "b": 5.695, "c": 8.904, "beta": 97.4}, "sites": [["Ag", "2e", 0.074, 0.25, 0.1286], ["Hg", "2e", 0.5443, 0.25, 0.0712], ["Sb", "2e", 0.2049, 0.25, 0.6331], ["Se", "2e", 0.8761, 0.25, 0.3958], ["Se", "2e", 0.9081, 0.25, 0.8275]], "relaxed_in": "r²SCAN+rVV10", "starting_structure": "a calculated one from the Alexandria database"}, "values": {"net_doping_per_cm3": [1e+18, 1e+19, 1e+20, 1e+21], "seebeck_coefficient_microvolt_per_K": {"300 K": [-597, -404, -230, -63], "600 K": [-189, -450, -296, -100], "900 K": [-93, -211, -313, -124]}, "seebeck_coefficient_with_scattering_by_density_of_states_microvolt_per_K": {"300 K": [-442, -256, -117, -74], "600 K": [272, -114, -240, -113], "900 K": [184, 159, -200, -132]}, "seebeck_coefficient_by_axis_microvolt_per_K": {"best conducting": {"300 K": [-628, -433, -248, -66], "600 K": [-440, -488, -305, -102], "900 K": [-314, -374, -325, -125]}, "second": {"300 K": [-529, -338, -172, -37], "600 K": [201, -275, -248, -82], "900 K": [201, 137, -236, -123]}, "third": {"300 K": [-521, -329, -167, -44], "600 K": [33, -360, -251, -83], "900 K": [125, 19, -263, -115]}}, "conductivity_over_relaxation_time_1e18_per_ohm_m_s": {"300 K": [0.076, 0.77, 8.0, 80], "600 K": [0.33, 0.85, 7.9, 75], "900 K": [1.8, 1.9, 7.8, 72]}, "conductivity_over_relaxation_time_by_axis_1e18_per_ohm_m_s": {"best conducting": {"300 K": [0.16, 1.6, 18, 210], "600 K": [0.58, 2.0, 20, 200], "900 K": [3.0, 3.9, 20, 190]}, "second": {"300 K": [0.046, 0.45, 3.8, 19], "600 K": [0.32, 0.36, 2.7, 18], "900 K": [1.9, 1.5, 2.4, 18]}, "third": {"300 K": [0.023, 0.22, 1.8, 9.6], "600 K": [0.085, 0.16, 1.3, 8.9], "900 K": [0.5, 0.45, 1.1, 8.5]}}, "undoped_seebeck_coefficient_microvolt_per_K": {"300 K": null, "600 K": -77, "900 K": -78}, "undoped_seebeck_coefficient_with_scattering_by_density_of_states_microvolt_per_K": {"300 K": 510, "600 K": 285, "900 K": 185}, "undoped_seebeck_coefficient_by_axis_microvolt_per_K": {"best conducting": {"300 K": null, "600 K": -370, "900 K": -304}, "second": {"300 K": null, "600 K": 254, "900 K": 206}, "third": {"300 K": null, "600 K": 129, "900 K": 136}}, "undoped_conductivity_over_relaxation_time_1e18_per_ohm_m_s": {"300 K": 0.0035, "600 K": 0.32, "900 K": 1.8}, "undoped_conductivity_over_relaxation_time_by_axis_1e18_per_ohm_m_s": {"best conducting": {"300 K": 0.0048, "600 K": 0.49, "900 K": 2.9}, "second": {"300 K": 0.0048, "600 K": 0.38, "900 K": 1.9}, "third": {"300 K": 0.0011, "600 K": 0.091, "900 K": 0.51}}, "undoped_carriers_of_each_sign_per_cm3": {"300 K": 2e+16, "600 K": 1.9e+18, "900 K": 1.1e+19}, "fermi_level_above_the_conduction_band_bottom_eV": {"300 K": [-0.09, -0.03, 0.04, 0.17], "600 K": [-0.21, -0.14, -0.01, 0.16], "900 K": [-0.25, -0.22, -0.08, 0.15]}, "conductivity_mass_in_electron_masses": {"300 K": [0.37, 0.37, 0.35, 0.35], "600 K": [0.36, 0.36, 0.36, 0.38], "900 K": [0.37, 0.37, 0.37, 0.39]}, "seebeck_mass_in_electron_masses": {"300 K": [2.3, 2.3, 2.7, 2.1], "600 K": [2.3, 2.3, 2.3, 1.8], "900 K": [2.0, 2.0, 1.9, 1.6]}, "highest_power_factor_over_relaxation_time_1e10_W_per_m_K2_s": {"300 K": 56, "600 K": 100, "900 K": 130}, "doping_at_that_power_factor_per_cm3": {"300 K": 3e+20, "600 K": 4e+20, "900 K": 5e+20}, "seebeck_coefficient_at_that_power_factor_microvolt_per_K": {"300 K": -144, "600 K": -172, "900 K": -182}, "gap_of_these_bands_eV": 0.33}, "ground_state": {"method": "r²SCAN+rVV10", "program": "dft", "energy_above_hull_meV_per_atom": 128, "magnetic_order": "none"}, "notes_on_the_results": {"notes": ["The bands are r²SCAN's, corrected by a fit to HSE06's own levels at 38 k-points. Near the edges the fit misses a point that is left out of it by about 7 meV, on average.", "The bands have a gap of 0.33 eV. HSE06 was made self-consistent on a thin k-mesh, which can widen a narrow gap by about 0.05 eV.", "Within 0.3 eV of their bottom, the conduction bands have minima at a point near k = (0, 0.35, 0) (2 valleys), at a point near k = (0.35, 0.4, −0.46) (2 valleys, 0.05 eV higher) and at a point near k = (0.46, 0.46, 0) (2 valleys, 0.08 eV higher). Here k is in the reciprocal axes of the conventional cell. Valleys with a barrier of under 15 meV between them count as one. Where two bands cross, the interpolation can make the crossing look like a valley.", "The sums count the calculated bands' states within 1.2 eV of the band edges, with BoltzTraP2's limit on the Fermi function's argument (fd._FD_XMAX) set to 60. For the second set, our script finds the mean squared velocity at each energy in bins of 0.005 meV, on up to eight randomly shifted k-meshes.", "BoltzTraP2 interpolated the bands from 3,084 k-points that symmetry leaves distinct, and misses further points near the edges by about 1 meV. The crystal's lattice planes lie up to 8.8 Å apart, so each k-point near a band edge was put on a line of 16 across the zone, at right angles to those planes. As a check, the sums were repeated with lines of half as many, and with a Fourier series that is smoother from one line to the next, each time with other random shifts. That changes the given tables of Seebeck coefficients and conductivities by 5% or less, with a coefficient's size taken as at least 86 μV/K and at most 500. Any that it changes by over 5%, or doesn't give, is null, as is an axis's coefficient wherever its conductivity is. So is any mass or power factor that rests on one, or itself changes by over 10%, or whose best doping isn't settled.", "The undoped crystal's own electrons and holes change the coefficient by 10 μV/K or more up to 10¹⁹ per cm³ at 600 K and up to 10²⁰ at 900 K, and the second set's often at heavier doping and lower temperature too. Those values hang on the gap, and on giving electrons and holes the same relaxation time.", "The undoped values hang on the gap, and the coefficient above all on the assumption that electrons and holes have the same relaxation time. At 600 and 900 K the two sets disagree even in its sign, so the bands alone don't settle it. At 300 K they hold only for a perfect crystal, since a real one's defects can outnumber so few carriers.", "The values without an axis are for grains of all orientations side by side. In so low a symmetry the axes are the conductivity's principal ones, which are found anew at each doping and temperature. It can conduct under 5% as well along the third as it does at best, so the coefficient there is of little use, and a few carriers of the other sign can set it.", "The remaining notes are on the crystal's structure and ground state.", "Started from a learned potential's guess instead, DFT relaxes the crystal into another form, with space group P2_1/m and 24.63 Å³ per atom, which is 86 meV per atom lower, and which the energy above the hull doesn't count."]}, "run_times": {"this_property": ["r²SCAN single point, 2 runs (10 atoms): 13 s (36 k-points) and 26 s (140 k-points) on 4 vCPUs (AMD EPYC).", "r²SCAN single point with band energies, 3 runs (10 atoms, 90 k-points): from 22 s (bands at 160 k-points) to 43 s (bands at 83 k-points) on 4 vCPUs, summing to 90 s.", "r²SCAN+SOC single point with band energies, 15 runs (10 atoms, 60 k-points): from 11 s (bands at 8 k-points) to 73 s (bands at 85 k-points) on 16 vCPUs, summing to 7.9 min.", "Gaussian-process model of a hybrid's correction to the bands, 3 runs: 3 s each on 4 vCPUs (AMD EPYC), summing to 9 s.", "HSE06+SOC single point with band energies, 3 runs (10 atoms, 18 k-points, light settings): from 38 s to 63 s (both of those: bands at 9 k-points) on 32 vCPUs (AMD EPYC), summing to 2.6 min.", "r²SCAN+SOC single point with band energies, 27 runs (10 atoms, 60 k-points): from 37 s (bands at 86 k-points) to 3.2 min (bands at 87 k-points) on 16 vCPUs (Intel Xeon), summing to 47 min.", "BoltzTraP2, band interpolation and Boltzmann transport (10 atoms, 7 bands, 3,084 irreducible k-points): 1.7 min on 16 vCPUs (Intel Xeon).", "BoltzTraP2, band interpolation and Boltzmann transport, 2 runs (10 atoms, 7 bands): 77 s (3,084 irreducible k-points) and 80 s (2,093 irreducible k-points) on 4 vCPUs (AMD EPYC).", "BoltzTraP2, band interpolation and search for valleys (10 atoms, 7 bands, 748 irreducible k-points): 27 s on 4 vCPUs (AMD EPYC).", "Together these used 17 vCPU-hours."]}}